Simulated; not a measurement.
{"formula": "(H5O2)(BF4)", "space_group": "P2_1/c", "property": "relaxed structure and formation energy", "method": {"name": "r²SCAN+rVV10", "program": "dft", "known_error": "On molecular and organic crystals with hydrogen in our tests, none with a Hubbard U, it put 14 formation energies 0.1 eV per atom below their measured enthalpies, and made volumes 5% too small, on average. Its competing phases and elements may have used any of our builds. Put on one zero, their energies agreed within 0.13 meV per atom in nine of ten, but about one magnetic run in fifty ended in another state."}, "notes": ["The hull is built from a list of measured and predicted phases of these elements, in the same method. Most of those were relaxed by a learned potential and then loosely by DFT, which in a few left the potential's cell as it was.", "The formation energy leaves out zero-point energy, which matters with so much hydrogen.", "The cohesive energy is relative to free atoms, and not to free molecules.", "A label such as H1 counts that element's sites, in the structure's order.", "Our list of phases has no other structure of this formula, so none was compared.", "In a crystal of molecules, the gap in r²SCAN+rVV10 was typically 35 to 45% narrower than by G₀W₀ in our tests."], "values": {"formation_energy_eV_per_atom": -1.904, "energy_above_hull_meV_per_atom": 0, "cohesive_energy_eV_per_atom": 4.17, "band_gap_eV": 7.72, "gap_is_direct": false, "least_direct_gap_eV": 7.76, "density_g_per_cm3": 1.96, "volume_Å3_per_atom": 8.72, "magnetic_order": "none", "dimensions_of_bonding": 0, "is_polar": false, "nearest_neighbours_Å": {"H–O": 0.97, "B–F": 1.39}, "neighbours": {"H1, H4 and H5": "1 O at 0.97 to 0.98 Å, facing 1 F at 1.76 to 1.94 Å (O–H···F 141 to 176°)", "H2": "2 O at 1.15 and 1.26 Å (175° apart)", "H3": "1 O at 0.98 Å, facing 1 F at 1.61 Å (O–H···F 169°)", "B": "4 F (1 at 1.39, 2 at 1.40 and 1 at 1.42 Å)", "O1": "3 H (2 at 0.98 and 1 at 1.15 Å)", "O2": "3 H (2 at 0.97 and 1 at 1.26 Å)", "F1, F2, F3 and F4": "1 B at 1.39 to 1.42 Å"}, "lowest_mixture_of_other_formulas": [{"formula": "H2BOF3·H2O", "space_group": "P2_1/c", "share_of_atoms": 0.417, "formation_energy_eV_per_atom": -1.934, "structure_is_from": "the Materials Project"}, {"formula": "(H3O)BF4", "space_group": "P-1", "share_of_atoms": 0.375, "formation_energy_eV_per_atom": -2.172, "structure_is_from": "the Materials Project"}, {"formula": "(H3O)F", "space_group": "Pnma", "share_of_atoms": 0.208, "formation_energy_eV_per_atom": -1.363, "structure_is_from": "the Materials Project"}], "energy_above_that_mixture_meV_per_atom": 0}, "measured": ["Measured at an unlisted temperature: a = 6.584 Å, b = 9.725 Å, c = 7.084 Å and β = 95.15° (Mootz and Steffen, Zeitschrift für anorganische und allgemeine Chemie 482, 193, 1981; COD 1527840). The relaxed volume is 7.3% smaller. In the measured cell, the relaxed fractional coordinates put every atom but H within 0.16 Å of its measured place, and every H within 0.38 Å. A measured place of H is often rough, above all where it was found with X-rays, which hardly see H and put it too near the atom that it is bonded to.", "Measured: volume 9.41 Å³/atom (diffraction)."], "structure": {"cell": {"a": 6.48, "b": 9.4, "c": 6.905, "beta": 95.41}, "sites": [["H", "4e", 0.0918, 0.2492, 0.4534], ["H", "4e", 0.1905, 0.0825, 0.0778], ["H", "4e", 0.2094, 0.5394, 0.7663], ["H", "4e", 0.2837, 0.5893, 0.5664], ["H", "4e", 0.3347, 0.241, -0.0075], ["B", "4e", 0.2999, 0.6127, 0.151], ["O", "4e", 0.1776, 0.5343, 0.6241], ["O", "4e", 0.2047, 0.2138, 0.0425], ["F", "4e", 0.1114, 0.6674, 0.2028], ["F", "4e", 0.2616, 0.5157, 0.9972], ["F", "4e", 0.4055, 0.5457, 0.3094], ["F", "4e", 0.4193, 0.7271, 0.0882]], "relaxed_in": "r²SCAN+rVV10", "before_relaxation": {"source": "a measured one from the Crystallography Open Database", "space_group": "P2_1/c", "cell": {"a": 6.584, "b": 9.725, "c": 7.084, "beta": 95.15}, "sites": [["H", "4e", 0.132, 0.241, 0.493], ["H", "4e", 0.194, 0.089, 0.061], ["H", "4e", 0.218, 0.549, 0.755], ["H", "4e", 0.272, 0.569, 0.58], ["H", "4e", 0.329, 0.246, 0.002], ["B", "4e", 0.2928, 0.6201, 0.1453], ["O", "4e", 0.1869, 0.5226, 0.6255], ["O", "4e", 0.2142, 0.2174, 0.046], ["F", "4e", 0.1066, 0.6746, 0.1865], ["F", "4e", 0.2624, 0.5283, 0.9942], ["F", "4e", 0.3841, 0.5524, 0.302], ["F", "4e", 0.4167, 0.7284, 0.0946]]}}, "notes_on_the_results": {"notes": ["DFT reaches this structure both by itself and after a learned potential has taken the relaxation's first steps. No distortion of lower symmetry was looked for, except any that an order of spins or orbitals brings, so the crystal may be unstable against one.", "Its volume ends 7% smaller than in the measured structure from which it began. The calculation leaves out thermal and zero-point expansion.", "The strongest bonds, judged by their lengths, form separate H₅O₂ and BF₄ groups, and the shortest contact between those is H–F at 1.61 Å. Between atoms other than H it is O–F at 2.59 Å.", "The formation energy is relative to H₂ molecules, α-rhombohedral B, O₂ molecules and F₂ molecules.", "The relaxed crystal is itself among the listed phases, one from the Materials Project, and the Materials Project or the COD lists a sample in its space group.", "No moments survive from a start with parallel spins.", "The band gap is indirect, from the zone-boundary point k = (0.5, 0, 0) to Γ. The least direct gap lies at Γ. Here k is in the reciprocal axes of the conventional cell."]}, "run_times": {"relaxation_and_ground_state": ["The learned potential PET-MAD, first guess at the structure, which DFT may not use (48 atoms): 31 s on 4 vCPUs (AMD EPYC).", "r²SCAN+rVV10 single point, 2 runs (48 atoms, 24 k-points, spin-polarised): 9 to 11 s each on 16 vCPUs (AMD EPYC).", "r²SCAN+rVV10 relaxation, 4 runs (48 atoms): from 10 s (16 k-points, 6 steps) to 22 s (24 k-points, 10 steps) on 16 vCPUs (AMD EPYC), summing to 62 s.", "r²SCAN+rVV10 single point with band energies, 2 runs (48 atoms, 24 k-points): 9 s (bands at 20 k-points) and 15 s (bands at 80 k-points) on 16 vCPUs (AMD EPYC).", "Together these used 30 vCPU-minutes."]}}